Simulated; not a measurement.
{"formula": "ZrRhIr2", "space_group": "P4/mmm", "property": "Bader charges", "method": {"name": "r²SCAN, with Bader's analysis of the density", "program": "our DFT code", "known_error": "In our tests on over 100 crystals, our DFT code's and VASP's mean charges of an element differed by 0.01 e in the median, and by about 0.3 e at most, in perchlorates, where our DFT code's match a calculation with all the electrons."}, "notes": ["A Bader charge is not an oxidation state: in a salt it's usually smaller, and in an alloy it also counts how the atoms share the space.", "Our own script averages the atoms' charges, and gives any maximum of the density on a bond between two like atoms of a non-metal or metalloid to those atoms.", "Electrons between the atoms, as in an electride, count as an atom's unless the density has a maximum there.", "The values leave out spin–orbit coupling."], "values": {"mean_charges_e": {"Zr": 1.83, "Rh": -0.39, "Ir": -0.72}, "mean_basin_volumes_Å3": {"Zr": 11.1, "Rh": 15.2, "Ir": 17.6}}, "structure": {"cell": {"a": 3.937, "c": 3.965}, "sites": [["Zr", "1a", 0, 0, 0], ["Rh", "1c", 0.5, 0.5, 0], ["Ir", "2e", 0, 0.5, 0.5]], "relaxed_in": "r²SCAN", "starting_structure": "a calculated one from the Alexandria database"}, "ground_state": {"method": "r²SCAN", "program": "our DFT code", "energy_above_hull_meV_per_atom": 0, "magnetic_order": "none"}, "run_times": {"this_property": ["Our DFT code, r²SCAN single point with Bader charges (4 atoms, 3,528 k-points): 18 s on 4 vCPUs (AMD EPYC)."]}}